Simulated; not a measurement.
{"formula": "CdZn3Se4", "space_group": "Amm2", "property": "point defect", "of": {"defect": "Se on Cd's site"}, "method": {"name": "r²SCAN+rVV10 supercell at one k-point, searched from several starting structures in PBEsol, corrected for its size, and set against HSE06's band edges", "program": "VASP 6.6.1, with our DFT code for the band edges and the permittivity, and pydefect 0.10.1 for the correction"}, "notes": ["Charges from +4 to −2 were calculated, in a supercell of 48 atoms whose images lie 10.8 Å apart. There, at one mean-value k-point, away from Γ, VASP relaxed 29 defect structures with PBEsol, and then, with r²SCAN+rVV10, the best at each charge that the defect held. A relaxation stops, often at its first step in the second functional, once it is predicted to gain under 4 meV more in the first or 8 meV in the second, and that gain is counted. One that runs out of steps may have up to 50 meV left. The size correction (after Kumagai and Oba) uses a static permittivity of 9.6 to 9.7 by axis.", "The remaining notes are on the crystal's structure and ground state.", "The gap in r²SCAN+rVV10 is typically 20 to 30% too narrow, by our tests."], "caution": "Some of these results are doubtful; see the notes after them.", "structure": {"cell": {"a": 4.057, "b": 8.147, "c": 11.548}, "sites": [["Cd", "2a", 0, 0, 0], ["Zn", "2a", 0, 0, 0.4969], ["Zn", "4e", 0.5, 0.2486, 0.2477], ["Se", "2b", 0.5, 0, 0.3722], ["Se", "2b", 0.5, 0, 0.8606], ["Se", "4d", 0, 0.2381, 0.6284]], "relaxed_in": "r²SCAN+rVV10", "starting_structure": "a calculated one from the Materials Project"}, "values": {"host_band_gap_eV": 2.03, "stable_charges": [2, 1, 0, -2], "further_charges_may_be_stable": true, "transition_levels": [{"charges": "+2/+1", "above_valence_band_eV": 0.22, "below_conduction_band_eV": 1.81}, {"charges": "+1/0", "above_valence_band_eV": 0.52, "below_conduction_band_eV": 1.51}, {"charges": "0/-2", "above_valence_band_eV": 1.71, "below_conduction_band_eV": 0.32}], "formation_energy_with_fermi_level_at_valence_band_top_eV": {"+2": 0.75, "+1": 0.97, "0": 1.49, "-1": 3.25, "-2": 4.91}, "formation_energy_with_fermi_level_in_mid_gap_eV": 1.49, "growth_for_these_energies": {"favours_the_defect": "most", "chemical_potentials_from_elements_at_0_K_eV": {"Se": 0.0, "Cd": -1.45}, "in_equilibrium_with": ["the phases into which the crystal would decompose, in its place", "elemental Se", "solid CdSe from the Materials Project"]}, "opposite_growth": {"chemical_potentials_from_elements_at_0_K_eV": {"Se": -1.45, "Cd": 0.0}, "in_equilibrium_with": ["the phases into which the crystal would decompose, in its place", "elemental Cd", "solid CdSe from the Materials Project"], "adds_to_formation_energy_eV": 2.9}, "unpaired_electrons": {"+2": 0, "+1": 1, "0": 0, "-2": 0}, "capture_of_a_carrier": {"charge_before": 1, "captures": "electron", "zero_phonon_line_eV": 1.51, "relaxation_energy_eV": 0.56, "mean_phonon_energy_meV": 20, "huang_rhys_factor": 27.9, "classical_barrier_to_nonradiative_capture_eV": 0.4, "emission_peak_if_radiative_eV": 0.95, "emission_width_at_300_K_eV": 0.41}}, "ground_state": {"method": "r²SCAN+rVV10", "program": "our DFT code", "energy_above_hull_meV_per_atom": 19, "magnetic_order": "none"}, "notes_on_the_results": {"notes": ["Aligned by the mean electrostatic potential, HSE06's valence-band top lies 0.30 eV below r²SCAN+rVV10's, and its conduction-band bottom 0.27 eV above r²SCAN+rVV10's, whose gap is 1.46 eV with the supercell's settings. Unless it is said below, a deep level stays put while those edges move, so its depth changes by that edge's shift.", "The level (0/−2) takes more than one electron at once, but there the charge −1 lies 0.05 eV higher, so near that a negative U isn't shown.", "At a charge of +2, it has 4 Se at 2.51 to 2.68 Å, where Cd had 4 Se at 2.59 Å. At a charge of +1, with one unpaired electron and 75% of the atoms' spin on two Se, it has 4 Se at 2.49 to 3.03 Å, where Cd had 4 Se at 2.59 Å, and lies 0.5 Å off the site. At a charge of 0, it has 3 Se at 2.49 to 2.66 Å, where Cd had 4 Se at 2.59 Å (of which 1 Se is now 3.32 Å away), and lies 0.9 Å off the site. At a charge of −2, it has 1 Se at 2.41 Å and 2 Zn at 2.48 to 2.51 Å, where Cd had 4 Se at 2.59 Å (of which 3 Se are now 3.01 to 3.59 Å away), and lies 1.8 Å off the site, and one Se atom has moved 1.2 Å away from the defect's site.", "These energies put the crystal 19 meV per atom above its competing phases of other formulas, which is within the functional's error, so it is taken as level with them, which narrows the chemical potentials' range or fixes them.", "At a charge of +1 the defect can capture an electron from the conduction-band bottom, which frees 1.51 eV. The atoms then move, by 4.3 amu^½ Å in mass-weighted distance, and give 0.56 eV to phonons, so the emission peaks at 0.95 eV. Of that relaxation, 0.09 eV is the correction for the cell's size, mostly for the ions' polarisation beyond it. The motion and its forces are only those within the cell. By the forces that set off that motion, the phonons' mean energy is 20 meV, and so the Huang–Rhys factor is 28. That makes the band 0.25 eV wide at half its height in the cold, and 0.41 eV at 300 K. The two states' parabolas cross 0.40 eV up, which is the classical barrier to capture without light. Any error in HSE06's gap passes into these energies. Stiff modes rule the phonons' mean energy, so the Huang–Rhys factor is a lower bound. In our tests in GaN, this method's emission peaks were 0.15 to 0.9 eV too low.", "That near the valence-band top, and at so high a charge, (+2/+1) may not lie in the gap at all, given the error of the correction for the cell's size.", "The level (+2/+1) lies inside r²SCAN's own valence band, and would leave the gap if it moved with that edge to HSE06's. Only the nearest neighbours are listed, so longer bonds may be left out.", "The remaining notes are on the crystal's structure and ground state.", "Another structure of this formula, one from the Materials Project in space group P-43m, lies 6 meV per atom below the crystal."], "on_the_method": {"known_error": "This sort of defect wasn't checked systematically, but donors' levels deeper than 0.1 eV were 0.4 eV from measured ones on average, and anion vacancies' 0.6 eV; formation energies were 0.5 eV off for Schottky and Frenkel pairs, nearly all in halides, and a like calculation of neutral oxygen vacancies was 0.8 eV off."}}, "run_times": {"this_property": ["Our DFT code, r²SCAN single point, 2 runs (8 atoms): 9 s (54 k-points) and 20 s (224 k-points) on 4 vCPUs (AMD EPYC).", "Our DFT code, r²SCAN single point with band energies, 2 runs (8 atoms, 54 k-points): 8 s (bands at 4 k-points) and 14 s (bands at 76 k-points) on 4 vCPUs (AMD EPYC).", "Our DFT code, HSE06 single point (8 atoms, 54 k-points): 24 s on 16 vCPUs (AMD EPYC).", "Our DFT code, r²SCAN single point with band energies (8 atoms, 96 k-points, bands at 4 k-points): 11 s on 4 vCPUs (Intel Xeon).", "Our DFT code, r²SCAN DFPT Γ-point phonons, permittivity and Born charges with their ground state (8 atoms, 80 k-points, 539-point k-mesh for the density and further k-points of its own for the field's response): 2.6 min on 16 vCPUs (Intel Xeon).", "pydefect, finite-size charge corrections, 28 runs: 2 to 3 s each on 4 vCPUs, summing to 59 s.", "Its runs, timed or not, include those on the perfect crystal, and any on an element, but not those behind its hull of competing phases."]}}